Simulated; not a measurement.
{"title": "Co-reactant's ligand exchange, on α-cristobalite SiO₂(101) with 4.9 single silanols per nm²: first SiHCl₃ binds at O–H and loses Cl as HCl; and in this step NH₃ replaces the grafted group's H with NH₂, releasing H₂", "sort": "co-reactant's ligand exchange", "process": "Steps of this sort occur in a co-reactant's half-cycle of atomic layer deposition. These molecules and this surface are one of many combinations that were calculated for comparison, and need not be a working process.", "equation": "O–SiHCl₂* + NH₃ → O–SiCl₂(NH₂)* + H₂", "notation": "A star marks what is bound to the surface. The atoms before a grafted atom count the surface's hydrogens that its ligands have taken, and it may be bonded to more.", "surface": "α-cristobalite SiO₂(101) with 4.9 single silanols per nm², carrying the product of O–H* + SiHCl₃ → O–SiHCl₂* + HCl. Its Si atom is bonded to one O of the face's own", "molecules": ["SiHCl₃, trichlorosilane (TCS)", "NH₃, ammonia", "H₂, hydrogen"], "series": [{"series": "on α-cristobalite SiO₂(101) with 4.9 single silanols per nm²: first SiCl₃L binds at O–H and loses Cl as HCl; and in this step NH₃ replaces the grafted group's L with NH₂, releasing HL", "what_changes": "the ligand L", "here": "H"}, {"series": "on α-cristobalite SiO₂(101) with 4.9 single silanols per nm²: first a precursor of Si binds at O–H and loses Cl as HCl; and in this step NH₃ replaces the grafted group's H with NH₂, releasing H₂", "what_changes": "the rest of the precursor", "here": "SiHCl₃"}, {"series": "on α-cristobalite SiO₂(101) with 4.9 single silanols per nm²: first SiHCl₃ binds at O–H and loses Cl as HCl; and in this step NH₃ replaces the grafted group's L with NH₂, releasing HL", "what_changes": "which ligand L reacts", "here": "H"}, {"series": "on α-cristobalite SiO₂(101) with 4.9 single silanols per nm²: first SiHCl₃ binds at O–H and loses Cl as HCl; and in this step HY replaces the grafted group's H with Y, releasing H₂", "what_changes": "the molecule HY", "here": "NH₃"}], "method": {"slab": "The slab was cut from the bulk crystal, with two sheets of tetrahedra. Its lowest layers are held at the bulk's places, and their cut bonds are capped with H. Its top was annealed with the learned potential PET-MAD-S 1.6, and r²SCAN+rVV10 then chose among several forms. The cell has r²SCAN+rVV10's own lattice constants. For this record DFT relaxed all but the 40 held atoms of the slab's 115 (Si₃₃H₁₆O₆₄Cl₂), in a periodic cell of 12.86 by 12.86 Å at 99° (1.63 nm²) that is 27.5 Å high. Any DFT that went into making the slab beforehand, as for its lattice constants, was done in our DFT code, another plane-wave PAW code.", "dft": "Plane-wave PAW DFT in VASP 6.6.1, with a cutoff of 500 eV, the Γ point alone, Gaussian smearing of 0.01 eV and a dipole correction. Each gas is one molecule in a box, at the same cutoff. The PAW datasets are VASP's Cl_h, H_GW, N_GW_new, O_GW_new and Si, whose projectors are applied in real space on slabs. Structures were converged on r²SCAN+rVV10's own forces, to 0.03 eV/Å unless a doubt says otherwise, by our optimiser, in which a learned potential only chooses the next point. Each energy is then a single point from a fresh start, with its total moment held at a whole number. Where a closed shell on a slab had orbitals that polarise easily, or a narrow gap, a start with opposed moments was tried too, and a triplet if that won, if the gap was narrow or, in r²SCAN+rVV10, if one atom had filled and empty levels close together. A molecule with a small gap was tried at other total moments. Other methods began from r²SCAN+rVV10's moments, and on a slab kept an open shell's total. The lowest state is given, and that search can miss a lower one. The values in HSE06-D3(BJ), rev-vdW-DF2 and RPBE are such single points on r²SCAN+rVV10's structures, and not those methods' own minima or saddles. RPBE has no dispersion term, so can put a state that dispersion binds, as it does a large adsorbed molecule, far too high. The values on a finer k-mesh are single points on the same structures. Short launches in RPBE start each run, seed its spins, and print the charges of r²SCAN+rVV10's orbitals, which they then hold still. Their energies and forces, of which VASP can warn, aren't used.", "search": "Paths were searched with the potential PET-MAD (PET-MAD-S 1.6, learned from r²SCAN without spin), with D3(BJ) added. From 2 choices of reacting atoms it relaxed 224 poses with the bonds half made, tried to climb from 32 of them to saddles, and drove the bonds from 20 other starts, and found 42 paths, repeats included. The choices were of these sorts: at the grafted Si, with the molecule's hydrogen going straight to the H; at the grafted Si, with the molecule's proton passed on by an OH bonded to one Si. A second learned potential made 162 further searches for saddles and relaxed 200 poses of the adsorbed gas. The path that is given began as the second potential's proposal. 7 of the lowest paths were then tried in DFT. The record gives one that runs downhill from the gas if there is one, and otherwise the lowest, preferring those without side reactions. Each saddle has a negative curvature in DFT, and was followed down on both sides. A lower path, or another reaction altogether, may exist. Any barrier between the gas and the path's start wasn't searched for in DFT.", "clusters": "A value “on a cluster” is the slab's in HSE06-D3(BJ), plus the named method's less HSE06-D3(BJ)'s on H9Cl2NO2Si2, which is cut from each structure around the reacting atoms, with H on its 4 cut bonds. A gas is its own cluster. Those runs are PySCF's, all-electron and scalar-relativistic (X2C), with density fitting and no counterpoise correction. The functionals are in x2c-TZVPPall with added diffuse functions, and the VV10 and rVV10 terms are evaluated on densities that were converged without them. CCSD(T) is on restricted Hartree–Fock orbitals in x2c-TZVPPall, with a frozen core, and without the empty natural orbitals that MP2 and HSE06 hardly fill. MP2 adds those orbitals and the step to x2c-QZVPPall with diffuse functions, without extrapolating. Whatever the cluster leaves out, such as most of a molecule's binding by dispersion, stays the hybrid's. As a test of the cut, the change from r²SCAN+rVV10 to HSE06-D3(BJ) in the barrier differs by 0.04 eV between cluster and slab, or 3% of that value. In six other cases, ωB97M-V's values on a cluster lay a mean 0.07 eV (6%) from its values on the whole slab in our DFT code, mostly binding more, and 0.19 eV (25%) for one adsorption.", "zero_point_terms": "They are harmonic, from the vibrations of 12 atoms at and around the reacting bonds, with all the others held. Each is for r²SCAN+rVV10's own states, and needn't suit a method whose value is between others. DFT's are from central differences of 0.03 Å, which soften the turning of an X–H, so that a free H₂'s or HF's reads up to about 200i cm⁻¹. "}, "known_errors": ["This sort of step missed our check against measurements. Against 4 measured apparent activation energies, of silanes with silica's OH and of water with Al–CH₃, with zero-point terms added, r²SCAN+rVV10 was off by 0.27 eV on average (31% of their mean size), and too low in 2. On the same structures the error was 0.26 eV (30%) in HSE06-D3(BJ), 0.28 eV (33%) in rev-vdW-DF2, 0.48 eV (56%) in RPBE. Of 5 differences over 0.3 eV between those cases, r²SCAN+rVV10 had the right sign in 3, and was off by 0.45 eV (55%) on average. One reference was measured in supercritical CO₂, and one is our slope through two measured rates. No barrier of a metal precursor, or on a nitride, was checked. As a rough test of energies, one molecule's ligand exchanges in r²SCAN+rVV10 released this share of a whole cycle's measured heat, which includes the film's condensation: 72% for Al₂O₃. These checks, and any counts of repeated searches, are from calculations in our DFT code, another code. On our DFT code's structures for 81 cases, VASP's barriers and energies differed from that code's by a mean 0.016 eV in r²SCAN+rVV10 (1.4% of their mean size), by 0.009 eV or less in HSE06-D3(BJ) and RPBE (under 1%), and by 0.031 eV in rev-vdW-DF2 (3%). In the 38 quickest of 64 cases that were repeated whole, r²SCAN+rVV10's values differed by a median 0.013 eV (1%). But three of those searches ended with another path or site, and had values up to fourfold, or 1.5 eV, apart.", "In 97 random steps of this kind, searched with one potential, a second search with twice the tries found a path more than 0.1 eV lower, or one with no barrier, in 16, where barriers averaged 0.9 eV. Three slower ones hadn't ended, and neither search can find a mechanism that wasn't among its routes.", "In our DFT code, a finer k-mesh moved barriers and reaction energies by under 0.01 eV on average (under 1%), and by 0.17 eV at most.", "Energies are electronic ones, extrapolated to no smearing, with no zero-point, thermal or entropy terms and no spin–orbit coupling. They hold for this slab and coverage, and the slab's size wasn't varied for this case."], "reacting_bonds": {"site_and_mechanism": "at the grafted Si, with the molecule's proton passed on by an OH bonded to one Si", "bonds_to_form": ["Si112–N116", "H117–O97", "H101–H113"], "bonds_to_break": ["N116–H117", "O97–H101", "Si112–H113"]}, "outcome": "One saddle was found on the path.", "values": [{"quantity": "barrier", "definition": "The energy of the saddle less that of the adsorbed complex. The path itself starts 0.10 eV above the latter, and no barrier between those two was calculated.", "eV": {"r²SCAN+rVV10": 1.44, "CCSD(T) on a cluster": 1.7, "HSE06-D3(BJ)": 1.5, "rev-vdW-DF2": 1.36, "RPBE": 1.34, "ωB97M-V on a cluster": 1.68, "r²SCAN+rVV10 on a finer k-mesh": 1.44}, "agreement": "The slab's 3 methods with dispersion span 0.14 eV, or 10% of r²SCAN+rVV10's value.", "zero_point_term_to_add_eV": {"r²SCAN+rVV10": -0.15}}, {"quantity": "saddle's energy from the gas", "definition": "The energy of the saddle less that of the reactants apart. It's negative where the saddle lies below the gas's level.", "eV": {"r²SCAN+rVV10": 0.69, "CCSD(T) on a cluster": 1.08, "HSE06-D3(BJ)": 0.78, "rev-vdW-DF2": 0.69, "RPBE": 1.24, "ωB97M-V on a cluster": 0.99, "r²SCAN+rVV10 on a finer k-mesh": 0.7}, "agreement": "The slab's 3 methods with dispersion agree on the sign, and span 0.09 eV, or 13% of r²SCAN+rVV10's value. RPBE, without dispersion, has the same sign as r²SCAN+rVV10.", "zero_point_term_to_add_eV": {"r²SCAN+rVV10": 0.0}}, {"quantity": "reverse barrier", "definition": "The energy of the saddle less that of the path's end.", "eV": {"r²SCAN+rVV10": 1.55, "CCSD(T) on a cluster": 1.87, "HSE06-D3(BJ)": 1.57, "rev-vdW-DF2": 1.5, "RPBE": 1.59, "ωB97M-V on a cluster": 1.79, "r²SCAN+rVV10 on a finer k-mesh": 1.55}, "agreement": "The slab's 3 methods with dispersion span 0.07 eV, or 5% of r²SCAN+rVV10's value.", "zero_point_term_to_add_eV": {"r²SCAN+rVV10": 0.08}}, {"quantity": "adsorption energy", "definition": "The energy of the adsorbed complex less that of the reactants apart. It's negative where the gas binds. In that state Si112–N116 formed already, though none of the step's bonds has parted. Only places near the reacting sites were searched.", "eV": {"r²SCAN+rVV10": -0.75, "CCSD(T) on a cluster": -0.63, "HSE06-D3(BJ)": -0.72, "rev-vdW-DF2": -0.66, "RPBE": -0.1, "ωB97M-V on a cluster": -0.69, "r²SCAN+rVV10 on a finer k-mesh": -0.75}, "agreement": "The slab's 3 methods with dispersion agree on the sign, and span 0.09 eV, or 12% of r²SCAN+rVV10's value. RPBE, without dispersion, has the same sign as r²SCAN+rVV10.", "zero_point_term_to_add_eV": {"r²SCAN+rVV10": 0.15}}, {"quantity": "reaction energy", "definition": "The energy of the products apart less that of the reactants apart. It's negative where the step releases energy. The surface after was relaxed from this path's end, and may not be in its lowest form.", "eV": {"r²SCAN+rVV10": -0.76, "CCSD(T) on a cluster": -0.7, "HSE06-D3(BJ)": -0.68, "rev-vdW-DF2": -0.71, "RPBE": -0.48, "ωB97M-V on a cluster": -0.7, "r²SCAN+rVV10 on a finer k-mesh": -0.76}, "agreement": "The slab's 3 methods with dispersion agree on the sign, and span 0.08 eV, or 11% of r²SCAN+rVV10's value. RPBE, without dispersion, has the same sign as r²SCAN+rVV10.", "zero_point_term_to_add_eV": {"r²SCAN+rVV10": -0.16}}, {"quantity": "reaction energy to the lowest product found", "definition": "The same equation's energy, to the lowest product of a separate search over sites and conformers, which a learned potential proposed and DFT relaxed. No path to that product was calculated. This case's series take this value. Its route or site, before it relaxed: at the grafted Si, with the molecule's proton passed on by an OH bonded to one Si. In it O97 is bonded to H117 and Si73; Si112 is bonded to O105, N116, Cl114 and Cl115; N116 is bonded to H118, H119 and Si112; H117 is bonded to O97.", "eV": {"r²SCAN+rVV10": -0.9, "HSE06-D3(BJ)": -0.8, "rev-vdW-DF2": -0.85, "RPBE": -0.57, "r²SCAN+rVV10 on a finer k-mesh": -0.9}, "agreement": "The slab's 3 methods with dispersion agree on the sign, and span 0.10 eV, or 11% of r²SCAN+rVV10's value. RPBE, without dispersion, has the same sign as r²SCAN+rVV10."}, {"quantity": "reaction energy before anything leaves", "definition": "The energy of the path's end less that of the reactants apart.", "eV": {"r²SCAN+rVV10": -0.85, "CCSD(T) on a cluster": -0.8, "HSE06-D3(BJ)": -0.79, "rev-vdW-DF2": -0.8, "RPBE": -0.36, "ωB97M-V on a cluster": -0.8, "r²SCAN+rVV10 on a finer k-mesh": -0.85}, "agreement": "The slab's 3 methods with dispersion agree on the sign, and span 0.06 eV, or 7% of r²SCAN+rVV10's value. RPBE, without dispersion, has the same sign as r²SCAN+rVV10.", "zero_point_term_to_add_eV": {"r²SCAN+rVV10": -0.08}}, {"quantity": "desorption energy of what leaves", "definition": "The energy of the products apart less that of the path's end. It includes the surface's relaxation afterwards, and no barrier to it was searched for.", "eV": {"r²SCAN+rVV10": 0.09, "CCSD(T) on a cluster": 0.1, "HSE06-D3(BJ)": 0.11, "rev-vdW-DF2": 0.09, "RPBE": -0.12, "ωB97M-V on a cluster": 0.1, "r²SCAN+rVV10 on a finer k-mesh": 0.09}, "agreement": "The slab's 3 methods with dispersion agree on the sign, and span 0.02 eV. RPBE, without dispersion, has the opposite sign to r²SCAN+rVV10.", "zero_point_term_to_add_eV": {"r²SCAN+rVV10": -0.08}}], "rate_constants": {"about": "log₁₀ of rates in s⁻¹ over one saddle at one site, by harmonic transition-state theory. Each takes its method's energies, and r²SCAN+rVV10's quantum vibrations of the atoms that the zero-point terms cover, with those under 50 cm⁻¹ raised to that. The spread is that of the methods with dispersion. It isn't the whole error, since tunnelling, other paths, anharmonic motion and the other atoms' entropy are left out. None is given where a barrier is too low for the theory, or from a molecule that the method binds by under 3kT. They haven't been checked against measurements, and aren't rates of growth or etching.", "tables": [{"of": "From the gas over the saddle. It's for a free site and an ideal gas at 1 Torr, and holds while adsorbed molecules mostly desorb again. None is given where they would mostly fill the site.", "rates": [{"celsius": 100, "log10_per_second": {"r²SCAN+rVV10": -7.8, "CCSD(T) on a cluster": -12.9, "HSE06-D3(BJ)": -8.9, "rev-vdW-DF2": -7.8, "RPBE": -15.1, "ωB97M-V on a cluster": -11.8}, "spread_in_decades": 5.1}, {"celsius": 200, "log10_per_second": {"r²SCAN+rVV10": -6.0, "CCSD(T) on a cluster": -10.0, "HSE06-D3(BJ)": -6.9, "rev-vdW-DF2": -6.0, "RPBE": -11.7, "ωB97M-V on a cluster": -9.1}, "spread_in_decades": 4.0}, {"celsius": 300, "log10_per_second": {"r²SCAN+rVV10": -4.8, "CCSD(T) on a cluster": -8.1, "HSE06-D3(BJ)": -5.5, "rev-vdW-DF2": -4.8, "RPBE": -9.5, "ωB97M-V on a cluster": -7.4}, "spread_in_decades": 3.3}, {"celsius": 400, "log10_per_second": {"r²SCAN+rVV10": -3.9, "CCSD(T) on a cluster": -6.8, "HSE06-D3(BJ)": -4.6, "rev-vdW-DF2": -3.9, "RPBE": -8.0, "ωB97M-V on a cluster": -6.1}, "spread_in_decades": 2.9}]}, {"of": "From the adsorbed complex over the saddle. The molecule can desorb instead, so this doesn't rank gases by how readily they react.", "rates": [{"celsius": 100, "log10_per_second": {"r²SCAN+rVV10": -5.2, "CCSD(T) on a cluster": -8.8, "HSE06-D3(BJ)": -5.9, "rev-vdW-DF2": -4.0, "RPBE": null, "ωB97M-V on a cluster": -8.4}, "spread_in_decades": 4.8}, {"celsius": 200, "log10_per_second": {"r²SCAN+rVV10": -1.6, "CCSD(T) on a cluster": -4.4, "HSE06-D3(BJ)": -2.1, "rev-vdW-DF2": -0.6, "RPBE": null, "ωB97M-V on a cluster": -4.1}, "spread_in_decades": 3.8}, {"celsius": 300, "log10_per_second": {"r²SCAN+rVV10": 0.8, "CCSD(T) on a cluster": -1.5, "HSE06-D3(BJ)": 0.3, "rev-vdW-DF2": 1.6, "RPBE": null, "ωB97M-V on a cluster": -1.3}, "spread_in_decades": 3.1}, {"celsius": 400, "log10_per_second": {"r²SCAN+rVV10": 2.4, "CCSD(T) on a cluster": 0.5, "HSE06-D3(BJ)": 2.1, "rev-vdW-DF2": 3.1, "RPBE": null, "ωB97M-V on a cluster": 0.7}, "spread_in_decades": 2.6}]}]}, "notes": ["HSE06-D3(BJ)'s exact exchange is on VASP's coarser grid (PRECFOCK = Fast). "], "states": {"about": "All of these are r²SCAN+rVV10's, unless a key names another method. An atom's number is its place in the cell, and a bonded neighbour is any atom within about 1.3 times the sum of the covalent radii, which at a saddle can be a mere contact. Energies count from the surface before the step, with any arriving gas far away. An imaginary wavenumber is from DFT's curvature along a direction that the optimiser's model gave, so its size is roughly a lower limit. Stiff vibrations are the harmonic ones above 1300 cm⁻¹, of the atoms around the reacting bonds alone. A slab's gap and edges are those of the whole thin slab at its k-points, surface states and underside included, so they aren't the material's own. Where a molecule has no bound empty level, its LUMO is a state of its box. The dipole is the whole cell's, and is positive where its positive end is on top. Bader's charges are from VASP's smooth valence density, in basins that critic2 found, and in tests lay up to 0.23 e from those of our DFT code (about 6% of Si's, and 10% of H's). ", "in_order": [{"state": "the surface before the step", "is": "a minimum", "lengths_Å": {"H101–H113": 4.27, "O97–H101": 0.97, "Si112–H113": 1.46}, "stiff_vibrations_per_cm": [2312, 3742], "bonded_neighbours_Å": {"O97": "H101 0.97, Si73 1.62", "H101": "O97 0.97", "Si112": "H113 1.46, O105 1.60, Cl115 2.04, Cl114 2.05", "H113": "Si112 1.46"}, "bader_charges_e": {"O97": -1.48, "H101": 0.68, "Si112": 2.92, "H113": -0.6}, "gap_eV": {"r²SCAN+rVV10": 6.71, "HSE06-D3(BJ)": 7.79}, "band_edges_from_the_vacuum_eV": {"r²SCAN+rVV10": {"highest_filled": -8.08, "lowest_empty": -1.37}, "HSE06-D3(BJ)": {"highest_filled": -9.01, "lowest_empty": -1.22}}, "dipole_e_Å": 0.06}, {"state": "the arriving gas", "is": "a molecule of NH₃", "lengths_Å": {"N116–H117": 1.01}, "stiff_vibrations_per_cm": [1663, 1665, 3449, 3570, 3574], "bonded_neighbours_Å": {"N116": "H118 1.01, H117 1.01, H119 1.01", "H117": "N116 1.01"}, "bader_charges_e": {"N116": -1.23, "H117": 0.41}, "homo_lumo_gap_eV": {"r²SCAN+rVV10": 6.21, "HSE06-D3(BJ)": 6.75}}, {"state": "the adsorbed complex", "is": "a minimum off the path, the lowest that was found with the gas whole, which may lie at another site", "energy_eV": -0.75, "lengths_Å": {"N116–H117": 1.02, "N116–Si112": 2.0, "H119–O97": 1.96}, "stiff_vibrations_per_cm": [1354, 1632, 1658, 2255, 3293, 3464, 3528, 3718], "bonded_neighbours_Å": {"O97": "H101 0.97, Si73 1.63", "Si112": "H113 1.47, O105 1.62, N116 2.00, Cl115 2.09, Cl114 2.25", "N116": "H118 1.02, H117 1.02, H119 1.03, Si112 2.00", "H117": "N116 1.02", "H119": "N116 1.03"}, "bader_charges_e": {"O97": -1.48, "Si112": 2.93, "N116": -1.41, "H117": 0.48, "H119": 0.52, "sum over the atoms from the gas": 0.06}, "gap_eV": {"r²SCAN+rVV10": 6.17, "HSE06-D3(BJ)": 6.96}, "dipole_e_Å": 0.13}, {"state": "the path's start", "is": "a minimum", "energy_eV": -0.65, "lengths_Å": {"Si112–N116": 1.99, "H117–O97": 1.99, "H101–H113": 2.77, "N116–H117": 1.03, "O97–H101": 0.96, "Si112–H113": 1.47}}, {"state": "the saddle", "is": "a saddle", "energy_eV": 0.69, "lengths_Å": {"Si112–N116": 1.83, "H117–O97": 1.46, "H101–H113": 0.91, "N116–H117": 1.1, "O97–H101": 1.33, "Si112–H113": 1.89}, "angles_deg": {"H117–N116–Si112": 110, "H113–Si112–N116": 81, "N116–H117–O97": 160, "H101–O97–H117": 76, "O97–H101–H113": 164, "Si112–H113–H101": 116}, "imaginary_wavenumber_per_cm": 733, "stiff_vibrations_per_cm": [1378, 1528, 1598, 1664, 2059, 2355, 3383, 3486], "bonded_neighbours_Å": {"O97": "Si73 1.59", "H101": "H113 0.91", "Si112": "O105 1.60, N116 1.83, H113 1.89, Cl115 2.05, Cl114 2.09", "H113": "H101 0.91, Si112 1.89", "N116": "H119 1.02, H118 1.02, H117 1.10, Si112 1.83", "H117": "N116 1.10"}, "bader_charges_e": {"O97": -1.46, "H101": 0.4, "Si112": 3.01, "H113": -0.45, "N116": -1.61, "H117": 0.59}, "gap_eV": {"r²SCAN+rVV10": 5.69, "HSE06-D3(BJ)": 6.46}, "dipole_e_Å": 0.2}, {"state": "the path's end", "is": "a minimum", "energy_eV": -0.85, "lengths_Å": {"Si112–N116": 1.71, "H117–O97": 0.99, "H101–H113": 0.75, "N116–H117": 1.77, "O97–H101": 2.55, "Si112–H113": 3.8}, "stiff_vibrations_per_cm": [1592, 3195, 3384, 3557, 4293], "bonded_neighbours_Å": {"O97": "H117 0.99, Si73 1.60", "H101": "H113 0.75", "Si112": "O105 1.61, N116 1.71, Cl114 2.03, Cl115 2.04", "H113": "H101 0.75", "N116": "H119 1.01, H118 1.02, Si112 1.71", "H117": "O97 0.99"}, "bader_charges_e": {"O97": -1.52, "H101": 0.04, "Si112": 3.05, "H113": -0.03, "N116": -1.68, "H117": 0.68}, "gap_eV": {"r²SCAN+rVV10": 6.22, "HSE06-D3(BJ)": 7.12}, "dipole_e_Å": 0.1}, {"state": "the surface after the step", "is": "a minimum", "lengths_Å": {"Si112–N116": 1.7, "H117–O97": 0.98, "N116–H117": 1.81}, "stiff_vibrations_per_cm": [1583, 3295, 3445, 3559], "bonded_neighbours_Å": {"O97": "H117 0.98, Si73 1.60", "Si112": "O105 1.60, N116 1.70, Cl114 2.03, Cl115 2.04", "N116": "H119 1.01, H118 1.02, Si112 1.70", "H117": "O97 0.98"}, "bader_charges_e": {"O97": -1.52, "Si112": 3.05, "N116": -1.68, "H117": 0.69}, "gap_eV": {"r²SCAN+rVV10": 6.26, "HSE06-D3(BJ)": 7.12}, "band_edges_from_the_vacuum_eV": {"r²SCAN+rVV10": {"highest_filled": -7.66, "lowest_empty": -1.4}, "HSE06-D3(BJ)": {"highest_filled": -8.41, "lowest_empty": -1.29}}, "dipole_e_Å": 0.09}, {"state": "the leaving gas", "is": "a molecule of H₂", "lengths_Å": {"H101–H113": 0.74}, "stiff_vibrations_per_cm": [4388], "bonded_neighbours_Å": {"H101": "H113 0.74", "H113": "H101 0.74"}, "bader_charges_e": {"H101": 0.0, "H113": 0.0}, "homo_lumo_gap_eV": {"r²SCAN+rVV10": 10.86, "HSE06-D3(BJ)": 11.46}}]}, "structures": {"about": "Positions in Å of the reacting groups and the atoms that hold them, with the vacuum along +z. The slab is periodic in its plane, so two bonded atoms may be printed a cell apart. The minima and saddles are r²SCAN+rVV10's.", "the path's start": "Si73 4.88 7.42 12.35; O97 4.89 8.03 13.88; H101 4.02 8.31 14.19; O105 5.02 11.52 14.17; Si112 4.77 11.29 15.75; H113 3.89 10.20 16.21; Cl114 5.84 12.39 17.12; Cl115 2.99 12.69 15.82; N116 6.25 9.95 15.69; H117 6.03 9.21 15.02; H118 7.13 10.36 15.39; H119 6.42 9.51 16.59", "the saddle": "Si73 4.87 7.42 12.41; O97 4.87 8.02 13.88; H101 4.17 9.00 14.44; O105 4.92 11.59 14.20; Si112 5.24 10.86 15.59; H113 3.89 9.68 14.98; Cl114 6.81 12.04 16.30; Cl115 3.92 11.04 17.14; N116 6.20 9.30 15.59; H117 5.80 8.61 14.84; H118 7.20 9.42 15.40; H119 6.13 8.86 16.51", "the path's end": "Si73 4.85 7.42 12.41; O97 4.68 7.96 13.91; H101 2.86 9.09 15.29; O105 5.06 11.61 14.24; Si112 5.94 11.19 15.53; H113 2.59 9.42 15.91; Cl114 7.70 12.20 15.51; Cl115 4.85 11.69 17.18; N116 6.22 9.50 15.58; H117 5.28 8.55 14.42; H118 7.13 9.18 15.27; H119 5.99 9.05 16.46"}, "run_times": ["search for the lowest product with the learned potential PET-MAD and D3(BJ), 2 runs (117 to 119 atoms): 406 to 518 s each on 16 vCPUs (AMD EPYC).", "first guesses at the step's saddles with the learned potential PET-MAD and D3(BJ), 2 runs (117 to 119 atoms): 456 to 794 s each on 16 vCPUs (AMD EPYC).", "relaxations with a learned potential, and not DFT, 3 runs (115 to 119 atoms): 37 to 52 s each on one shared H100.", "checks of the proposed structures with the learned potential PET-MAD and D3(BJ), 3 runs (117 to 119 atoms): 36 to 2,074 s each on 8 vCPUs (AMD EPYC, Intel Xeon).", "search for the step's paths with the learned potential PET-MAD and D3(BJ) (119 atoms): 6,507 s on 16 vCPUs (AMD EPYC).", "searches for saddles and their ends with a learned potential, and not DFT, 3 runs (119 atoms): 38 to 134 s each on one shared H100.", "single points of a molecule or a capped cluster in HSE06-D3(BJ), ωB97M-V, r²SCAN+rVV10, in a triple-zeta basis, in PySCF, 7 runs (2 to 16 atoms): 3 to 106 s each on 8 vCPUs (AMD EPYC, Intel Xeon).", "CCSD(T) of a molecule or a capped cluster in a triple-zeta basis, with MP2 in a quadruple-zeta one, in PySCF, 3 runs (2 to 12 atoms): 4 to 138 s each on 8 vCPUs (AMD EPYC, Intel Xeon).", "CCSD(T) of a molecule or a capped cluster in a triple-zeta basis, with MP2 in a quadruple-zeta one, in PySCF, 4 runs (14 to 16 atoms): 191 to 279 s each on 16 vCPUs (AMD EPYC)."]}